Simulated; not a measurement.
{"material": "amorphous Zn₀.₈Ga₀.₂O₁.₁ on GaN", "family": "amorphous insulators on GaN and silicon carbide", "design": {"channel": "GaN", "host": "Zn", "guest": "Ga", "share": 0.2, "nitrogen": 0}, "what": "band alignment of amorphous Zn₀.₈Ga₀.₂O₁.₁ on GaN(0001)", "method": "The line-up is the mean of 10 stacks in r²SCAN, and the insulator's edges are the median of 6 vibrating cells in dielectric-dependent PBE0. All were quenched with the learned potential PET-MAD. The channel's edges are HSE06's, with spin–orbit coupling. The code is our DFT code, but for the channel's lattice and spin–orbit shift and the permittivity, which are VASP's. The interfaces are abrupt, with no interlayer. A stack has a gap if r²SCAN gives it over 0.3 eV at its one k-point. The others are averaged in, and the barriers are unsound if they are the majority. The optical permittivity is from r²SCAN in VASP.", "check_against_measurements": {"summary": "Barriers for holes were compared with 18 photoemission values from three groups, mostly of simple oxides on GaN. A change of insulator within one group's values was 0.63 eV off, against 1.03 eV for predicting no change, but among the metal oxides alone it was hardly better than predicting no change. Barriers for electrons failed the same check (1.6 eV off, no better than no change), and oxynitrides, the interface's own dipole and the other properties are unchecked.", "properties": {"barrier for holes": {"bar": "missed, with an error in a change of 0.63 eV, where 0.5 was allowed and predicting no change gives 1.03", "least_change_taken_as_resolved": "0.65 eV"}}, "failed": {"barrier for electrons": "an error in a change of 1.63 eV, against a bar of 0.50 and 1.60 for predicting no change"}}, "known_limit": "Against 12 measured cases on GaN and SiC, ten of this method's conduction edges were within about 0.8 eV, as often high as low. MgO's was about 3 eV too low, and that of an oxide of Al and Ti 1.5 eV too high. So a change in the barrier for electrons between insulators was no better than predicting none.", "caveats": ["By our own rule, a cell is partly crystallised if its cations' strongest Bragg peak is over half a perfect crystal's. Glassy ones have 0.15 to 0.4 of it, and some lie between.", "The hybrid's gaps of these glasses can miss those of real films by about 2 eV either way. Silica's is 9.9 eV against a measured 8.9 (Afanas'ev and Stesmans, 2000), and MgO's barriers on GaN are 2.3 eV for holes and 0.1 for electrons, against a measured 1.2 and 2.8 (Supardan and colleagues, 2019)."], "against_photoemission": "This very pair wasn't compared. In the check's ZnO on GaN, the barrier for holes is 0.71 eV below one group's measured value. This design may miss by another amount.", "percent_of_stacks_with_a_gap": 100.0, "channel_gap_ev": 3.154, "values": {"electron_barrier_ev": -0.353, "hole_barrier_ev": 0.626, "insulator_gap_ev": 3.427, "density_g_cm3": 5.078, "optical_permittivity": 3.863}, "standard_errors_of_sampling": {"electron_barrier_ev": 0.066, "hole_barrier_ev": 0.078, "insulator_gap_ev": 0.049, "density_g_cm3": 0.034, "optical_permittivity": 0.027}, "partly_crystallised_but_counted_with_the_rest": {"stacks": "0 of 10", "cells_of_the_glass": "0 of 6"}, "definitions": "The barrier for holes is the channel's valence edge less the insulator's, and that for electrons is the insulator's conduction edge less the channel's. By our own rule, the glass's valence edge passes over one filled level for every 20 anions, which in oxides usually puts it 0.2 to 0.7 eV under the highest, and with nitrogen can put it further. Its conduction edge passes over up to as many empty levels that are spread over fewer than ten atoms.", "run_times": ["r²SCAN and HSE06 on the channel's crystal in our DFT code (4 atoms): 11 s on 16 vCPUs (Intel Xeon).", "melt, quench and vibrations of the glass with PET-MAD, 6 runs (147 atoms): 1,848 to 3,832 s each on 4 vCPUs (AMD EPYC, Intel Xeon).", "r²SCAN relaxation of the glass in our DFT code, 6 runs (147 atoms): 253 to 1,046 s each on 16 vCPUs (Intel Xeon).", "levels of the glass in our DFT code, once with HSE06 and twice with dielectric-dependent PBE0, 6 runs (147 atoms): 1,104 to 1,417 s each on 16 vCPUs (Intel Xeon).", "melt and quench of the insulator on the channel with PET-MAD, 10 runs (324 atoms): 1,195 to 1,860 s each on 16 vCPUs (AMD EPYC, Intel Xeon).", "r²SCAN relaxation of the stack in our DFT code, 10 runs (414 atoms): 522 to 1,761 s each on 16 vCPUs (Intel Xeon)."]}